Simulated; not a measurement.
{"formula": "Rb2WOCl5", "space_group": "I4mm", "property": "orbital make-up of the electronic states", "method": {"name": "r²SCAN+U+rVV10 (U = 3 eV on W), with Löwdin's projections of the states", "program": "our DFT code", "known_error": "In our tests on eleven compounds of Cr to Ni, VASP's U, which acts on other orbitals than our DFT code's, gave the d states 1 to 9 points more of the valence edge, in one made the lowest empty state another band's, and moved the d states' centre up by up to 0.4 eV and the anion's p down by up to 0.6 in the five where those were compared, while another choice of orbitals often changes a share by 10 to 60% of itself."}, "notes": ["Our DFT code projects the states on free atoms' orbitals, made orthogonal by Löwdin's method, and our own script averages over energy, so counts and shares are approximate.", "A shell's centre is the mean energy of the middle 80% of its filled states, over all its element's atoms, and its marks are the means around their 10% and 90% points. Its count includes its share of the bonds, so a formally empty shell has one too.", "What a shell has below the lowest energy that is counted, as in the 2s bands of N, O and F, is left out, so its count can be short.", "Energies are from the valence-band top, and states are counted down to −12 eV, or −17 for Rb 4p. A shell may have gaps between its marks, so its centre is a mean and needn't be a level. Weight in a distant band can pull a mark far out, and the centre too.", "The U lowers the filled states of the shell that it acts on and raises the empty ones, so these figures depend on its size.", "The shares of the highest filled and the lowest empty state are means over any states that are degenerate with them. Those within 0.3 eV can differ, since a flatter band nearby can outweigh that state.", "The rest of the states lies in shells that aren't named, such as most elements' outer s, or in no orbital, as between the atoms. Most metals' empty p shells aren't projected on, so their neighbours' counts and shares take in part of that weight.", "These states are calculated without spin–orbit coupling, which would split Rb 4p and W 5d.", "The remaining notes are on the crystal's structure and ground state.", "The magnetic orders were compared without spin–orbit coupling, which is strong on W, and can change which is lowest.", "r²SCAN+U+rVV10 can choose the wrong magnetic order, or give one to a crystal that really has none.", "A U can give moments to a compound with one d electron that really has none, as it does the metal SrVO₃, and VO₂, whose ions really pair."], "caution": "The crystal's structure or ground state is in some doubt; see the notes after the results.", "structure": {"cell": {"a": 6.98, "c": 9.671}, "sites": [["Rb", "4b", 0, 0.5, 0], ["W", "2a", 0, 0, 0.2283], ["O", "2a", 0, 0, 0.0518], ["Cl", "2a", 0, 0, 0.4902], ["Cl", "8c", 0.2426, 0.2426, 0.2513]], "relaxed_in": "r²SCAN+U+rVV10 (U = 3 eV on W)", "starting_structure": "a calculated one from the Alexandria database"}, "values": {"filled_shells": {"Rb 4p": {"electrons_per_atom": 6.0, "centre_eV": -9.26, "lower_mark_eV": -9.3, "upper_mark_eV": -9.2}, "W 5d": {"electrons_per_atom": 3.6, "centre_eV": -3.86, "lower_mark_eV": -4.6, "upper_mark_eV": -0.8}, "O 2p": {"electrons_per_atom": 4.6, "centre_eV": -3.57, "lower_mark_eV": -4.5, "upper_mark_eV": -1.7}, "Cl 3p": {"electrons_per_atom": 5.5, "centre_eV": -2.17, "lower_mark_eV": -4.1, "upper_mark_eV": -0.9}}, "shares_within_0.3_eV_of_the_valence_band_top_percent": {"Cl 3p": 52, "W 5d": 45, "the rest": 3}, "shares_within_0.3_eV_of_the_conduction_band_bottom_percent": {"W 5d": 62, "O 2p": 23, "Cl 3p": 9, "the rest": 6}, "shares_of_the_highest_filled_state_percent": {"Cl 3p": 55, "W 5d": 43, "the rest": 2}, "shares_of_the_lowest_empty_state_percent": {"W 5d": 61, "O 2p": 24, "Cl 3p": 7, "the rest": 7}}, "ground_state": {"method": "r²SCAN+U+rVV10", "program": "our DFT code", "energy_above_hull_meV_per_atom": 0, "magnetic_order": "antiferromagnetic"}, "notes_on_the_results": {"notes": ["The highest energy at which Rb 4p holds most of the states is −9.18 eV, and the next band begins 4.25 eV above that.", "The remaining notes are on the crystal's structure and ground state.", "The electrons with a U may settle in several states, and this is the lowest that a search found in this cell.", "The gap in r²SCAN+U+rVV10 may be too narrow, but a U on Mo or W can also open a gap in a crystal that is really a metal."]}, "run_times": {"this_property": ["Our DFT code, r²SCAN+U+rVV10 single point with density of states (18 atoms, 48 k-points, 384-point k-mesh for the density of states, spin-polarised): 4.0 min on 16 vCPUs (Intel Xeon)."]}}